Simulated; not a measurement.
{"formula": "Y3ZnGa3Sn2", "space_group": "P-62m", "property": "orbital make-up of the electronic states", "method": {"name": "r²SCAN, with Löwdin's projections of the states", "program": "our DFT code", "known_error": "In our tests on 61 crystals, our DFT code and VASP agreed within 0.05 eV on a centre and 1 point on a share nine times in ten, but another choice of orbitals often changes a share by 10 to 60% of itself, and typically moves a centre by 0.1 eV, or by 0.3 for an early metal's d and 0.7 for a metal's p."}, "notes": ["Our DFT code projects the states on free atoms' orbitals, made orthogonal by Löwdin's method, and our own script averages over energy, so counts and shares are approximate.", "A shell's centre is the mean energy of the middle 80% of its filled states, over all its element's atoms, and its marks are the means around their 10% and 90% points. Its count includes its share of the bonds, so a formally empty shell has one too.", "In our tests against measurement (in arXiv:1505.05245 and arXiv:2007.11150), r²SCAN put the d states of Zn and Cd 1.6 to 3.2 eV too high.", "Energies are from the Fermi level, and states are counted down to −17 eV. A shell may have gaps between its marks, so its centre is a mean and needn't be a level. Weight in a distant band can pull a mark far out, and the centre too.", "Densities of states are of both spins, and are converged to about 5%, except beside narrow peaks and in dips. Those at the Fermi level are averaged over about 0.1 eV, so beside a steep edge they take in its tail.", "The rest of the states lies in shells that aren't named, such as most elements' outer s, or in no orbital, as between the atoms. Most metals' empty p shells aren't projected on, so their neighbours' counts and shares take in part of that weight.", "The d shell of Y is wide enough to take in part of the neighbours' states, so its weight in the filled states and at the Fermi level can be too high.", "These states are calculated without spin–orbit coupling, which would split Sn 5p."], "values": {"filled_shells": {"Y 4d": {"electrons_per_atom": 2.2, "centre_eV": -2.47, "lower_mark_eV": -7.1, "upper_mark_eV": -0.4}, "Zn 3d": {"electrons_per_atom": 9.9, "centre_eV": -8.06, "lower_mark_eV": -8.3, "upper_mark_eV": -7.9}, "Ga 4s": {"electrons_per_atom": 1.2, "centre_eV": -6.47, "lower_mark_eV": -9.5, "upper_mark_eV": -1.9}, "Ga 4p": {"electrons_per_atom": 2.3, "centre_eV": -3.42, "lower_mark_eV": -8.0, "upper_mark_eV": -1.0}, "Sn 5s": {"electrons_per_atom": 1.2, "centre_eV": -7.98, "lower_mark_eV": -9.6, "upper_mark_eV": -4.2}, "Sn 5p": {"electrons_per_atom": 2.9, "centre_eV": -2.86, "lower_mark_eV": -6.3, "upper_mark_eV": -1.0}}, "states_at_the_fermi_level_per_eV_per_atom": 0.37, "mean_states_per_eV_per_atom_in_ranges_from_the_fermi_level": {"−1.5 to 0 eV": 0.37, "−0.3 to 0 eV": 0.35, "0 to 0.3 eV": 0.43, "0 to 1.5 eV": 0.52}, "shares_at_the_fermi_level_percent": {"Y 4d": 61, "Ga 4p": 17, "Sn 5p": 10, "Ga 4s": 3, "Sn 5s": 1, "the rest": 8}, "states_at_the_fermi_level_per_eV_per_atom_of_its_element": {"Y 4d": 0.68, "Zn 3d": 0.014, "Ga 4s": 0.036, "Ga 4p": 0.19, "Sn 5s": 0.011, "Sn 5p": 0.17}}, "structure": {"cell": {"a": 7.386, "c": 4.232}, "sites": [["Y", "3f", 0.3803, 0, 0], ["Zn", "1a", 0, 0, 0], ["Ga", "3g", 0.7643, 0, 0.5], ["Sn", "2d", "1/3", "2/3", 0.5]], "relaxed_in": "r²SCAN", "starting_structure": "a calculated one from the Alexandria database"}, "ground_state": {"method": "r²SCAN", "program": "our DFT code", "energy_above_hull_meV_per_atom": 139, "magnetic_order": "none"}, "notes_on_the_results": {"notes": ["Within 1.5 eV of the Fermi level the density of states, per eV and atom and averaged over about 0.1 eV, is highest (0.81) at +1.00 eV. Within 1.5 eV of the Fermi level it is lowest (0.33) at −0.65 eV."]}, "run_times": {"this_property": ["Our DFT code, r²SCAN single point with density of states (9 atoms, 324 k-points, 1,936-point k-mesh for the density of states): 14 s on 16 vCPUs (AMD EPYC)."]}}